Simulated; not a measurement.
{"film": "Ru", "face": "Ru(10-15)", "precursor": "Ru(EtCp)2", "co_reactants": ["O2", "H2"], "abbreviations": {"EtCpH": "1-ethylcyclopentadiene, C7H10", "EtCp": "ethylcyclopentadienyl, C7H9"}, "about": "A calculated cycle of thermal atomic layer deposition (ALD), in growth on one face of the film itself, so it says nothing of nucleation on another material. Its values are calculated, and use a measurement only where they say so. The precursor and the process may never have been tried, and volatility wasn't calculated. * marks an adsorbed species, (g) a gas and (s) a solid. Formulas show which atoms are joined, and no multiple bonds.", "caveat": "In rev-vdW-DF2's tests of this slab with Cl, CO and an adatom, a finer k-mesh than the energies' moved an energy of adsorption by up to 0.01 eV (0.6%), a wider cell (where the site was the same) by 0.01 eV (0.6%), and more held layers by 0.13 eV (7.0%), where the percentages are of those energies' mean size.", "series": ["Thermal ALD on Ru(10-15) with O2 and then H2, in which the metal's precursor changes", "Thermal ALD on Ru(10-15) from Ru(EtCp)2, in which the co-reactant changes", "Thermal ALD from Ru(EtCp)2 and O2 and then H2, in which the film or its face changes"], "conditions": "Ru(EtCp)2 at 10 Pa for 2 s, then O2 at 100 Pa for 10 s, then H2 at 100 Pa for 10 s, each followed by 5 s in vacuum.", "method": {"slab": "The slab was cut from the crystal at rev-vdW-DF2's lattice (a = 2.711, c = 4.276 Å), and is 7.2 Å thick, with its lowest 50% of atoms held. It has narrow (0001) terraces, between steps of both close-packed sorts.", "dft": "Plane-wave PAW DFT in our DFT code. Each adsorbed fragment and each step was calculated alone on a slab about 11 to 14 Å wide. Learned potentials proposed poses and paths, and rev-vdW-DF2 gave the structures and the adsorbates' harmonic vibrations. r²SCAN+rVV10, optB88-vdW and RPBE are single points on those. optB88-vdW is close kin to rev-vdW-DF2, so their agreement shows little. RPBE has no dispersion, and can leave a molecule unbound on those structures, which acts as a false barrier to its landing, so its kinetics means little for bulky precursors.", "network": "The steps were listed by rule: the loss of each ligand, the scissions of small fragments, chosen transfers of H and of ligands, and the ways to volatile products. A step outside that list may be faster. A metal complex or silane that any of our cycles doses is taken only in the pose in which it lands, even where a step makes it on the face. Some have a form that is lower by 0.2 to about 2 eV, so such a step can be far too slow. A larger ligand breaks down only by the one or two routes that a rough search with the learned potential PET-MAD found easiest, and takes H in one order. That choice matters: for one Ru precursor, adding other cycles' carbon fragments cut the growth 7 to 600 times, and the precursor's own deposition thousands of times.", "rates": "Harmonic transition-state theory, on the adsorbates' own modes less a saddle's lowest, with those under 50 cm⁻¹ raised to that, and ideal gases with their full entropy. There's no tunnelling, and equivalent paths count once. Diffusion and a molecule's landing in its adsorbed state are assumed to have no barrier. An atom joins or leaves a solid, with no barrier, as a bare adatom. On a flat face a lone one usually lies well above the solid, so the last ligand may leave more easily at a real step or island. A metal atom can also do so with one of the face's O, as at a kink, and in a further run with one halogen. Either can give etching, which may or may not be real. Where DFT's layers of a compound film's own elements, or of Al or Zn, gather into islands, atoms also pass straight between those and the solids, which can speed etching as well as growth, though a step's values are a lone adatom's. Other atoms first have to leave theirs.", "simulation": "Our own mean-field rate equations, with 15 sites a nm² and nothing fitted to measurements, ran from the clean face for up to 100 cycles. Residues can go on building up for thousands, so even a growth that isn't marked as still changing may later fall, or stop. By-products never return, one with a metal, Si or B but no C or H leaves no faster than its vapour pressure in that functional allows (where it isn't also a reactant, and the calculated solids and 100 Pa of O2 can make it up; RPBE's is often many powers of ten above the others', and can give false etching), and the face keeps its structure. In a cycle, residues stay on top and block the face, and a solid that their chemical potentials favour is only noted. The precursor was also run by itself, on the steps that all its cycles on this face share, and once more with its metal's carbides, nitrides, oxides and phosphides free to grow and one atomic layer of the film within reach. Any carbon of its own can also become graphite, with no barrier, in a third such run, and in no other. In those three its own O, and its N except on a nitride, are crowded as its other fragments are. No other solid has a surface of its own, so the model can miss the growth of an oxide that ends a real window. The cycles ended sooner only where they repeated exactly, or were very slow to integrate. Any others are marked as still changing if their deposit varied by over 5% plus 0.005 atoms a nm² in the last 30, unless they swing. A swing's mean can depend on the time steps. Bare foreign adatoms that are under 1e-20 a site name no solid, unless the face also holds islands of them, or bare carbon chains.", "crowding": "A fragment's binding weakens as in DFT's layers of it, or of one with the same two or more atoms other than H, and steeply beyond the densest, which a small cell can make too sharp for a large ligand. Any other, and NH3, is raised by the layer's spreading pressure times its van der Waals footprint, and if it's volatile by at most its binding. Any attraction in DFT's layers is left out, unless single atoms gather into islands. A gas with a calculated vapour pressure counts as volatile above 1e-4 Pa, a sharp switch that can itself start or stop the growth. Only this cycle's own layers lend their curves, so another cycle on this face may crowd the same fragment differently. A molecule that may lie on top of the layer takes almost no room, so one that evaporates slowly can pile up past a layer. A metal complex's saddle is raised as its reactants are, and any other by the mean of its two sides. There are no hydrogen bonds between unlike species, so NH3 and H2O are hindered too much. In 5678 of our rev-vdW-DF2 calculations of a fragment or a saddle in a layer of another, made after this rule was chosen, the mean rise was 0.52 eV, and 0.80 eV by this rule, whose mean error was 0.50 eV (77% of the rises' mean size). 40% of those layers were of O, CO, Cl or F, and 75% on pure metals. A full layer can jam, since a step's products need their whole size in it, which can give a false lack of growth. Growth can be very sensitive to those sizes: making one residue 7% smaller cut one cycle's a hundredfold, and giving fragments that differ only in H their own sizes, in place of one, moved some onsets by over 200 K, in several functionals alike. The model also assumes that H crowds only H, that bare metal atoms crowd only each other, that a co-reactant's own O, N, halogen, Si, B, Al or Zn species crowd only each other (but for O beside a halide or oxide precursor), and that all the rest crowd each other. In DFT's layers those groups do crowd each other. The assumption stands in for a real layer's defects and for reactions on top of it, so the groups' amounts can add up to more than a real face holds. One further run has a single group. Where a layer was calculated in two cells, and its lone fragment binds more strongly in the wider one than in the narrower, that gain is left out, as is any smaller repulsion. Here an adsorbed metal atom with two or more O and nothing else is crowded as those O are, since by its footprint it would take the place of a layer of O. DFT's few cells of such oxides among O crowd them less than that, so their escape may be underestimated."}, "checks_against_measurements": ["This model missed our pass mark against published processes (70% of each outcome right, and temperatures within 50 K, better than guessing their median and 75% in order). So did an earlier version, whose cases guided its changes. It ran at its own doses, on flat faces, and is fitted to no case, but wasn't built blind to any. Growth counted, self-limited or not, at any temperature that the paper tried, unless one foreign solid stayed favoured. The figures are rev-vdW-DF2's. Its new cases are too few for a pass. Of 6 processes that grew the metal, it grew it in 3, but all of those are just old cases with one more dose. In 6 that grew an oxide or a nitride, it grew no metal, but nothing else either. For 7 precursors, its temperatures of decomposition were a mean 219 K from the published ones (42% of the absolute temperature; +162 K with its sign), or 120 K (23%; +40 K) if their carbon can become graphite, against 85 K for guessing their median. Many of the published ones are only upper bounds, and one is disputed. On the old cases, which are no test of the changes, it grew the metal in 19 of the 24 that did (RPBE in 4, and rev-vdW-DF2 in 2 if every adsorbate crowds every other), and wrongly in 3 of the 11 that didn't. It was off by 78 K (16%; +58 K) in 18 lowest reported temperatures of growth, against 47 K for guessing, and by 267 K (50%; +255 K) in 8 of decomposition, or 126 K (24%; +37 K) with graphite, against 86 K. Temperatures outside 50 to 650 °C count as those ends, and without graphite 9 of the 15 precursors didn't decompose below 650 °C. Most of the processes that grew the metal burn the ligands of Ru, Rh or Ir, and none confirms the model's growth from a chloride, or of a silicide or an aluminide.", "Against the tabulated enthalpies of 26 whole reactions of 12 precursors (halides, carbonyls and RuO₄), for each molecule of precursor, the mean absolute error was 1.57 eV (47% of the mean size) in rev-vdW-DF2, 1.59 (47%) in r²SCAN+rVV10, 1.94 (57%) in optB88-vdW and 1.76 (52%) in RPBE. Every one was too far uphill in every method, so the methods' spread doesn't show this error. VASP repeated three of them in all but RPBE, and was a further 0.05 to 0.36 eV uphill (2% to 13% of the error). In rev-vdW-DF2, 93 differences between them of over 0.3 eV (5.1 on average) were 15% off, and 95% had the right sign. So rev-vdW-DF2 missed our pass mark (0.5 eV and 15%). For 3 that burn two precursors' ligands, the mean absolute error was 5.53 eV (8.9% of the mean size) in rev-vdW-DF2, 4.46 (7.1%) in r²SCAN+rVV10, 5.67 (9.1%) in optB88-vdW and 4.88 (7.8%) in RPBE. So rev-vdW-DF2 missed our pass mark (the same).", "Against 15 barriers of small molecules on Ru, Rh, Ir and NiAl, derived from measurements (three are those of functionals that match molecular beams, one of them RPBE), the mean absolute error was 0.41 eV (46% of the mean size) in rev-vdW-DF2, 0.50 (55%) in r²SCAN+rVV10, 0.35 (39%) in optB88-vdW and 0.16 (18%) in RPBE. On average rev-vdW-DF2 put the 7 from the gas 0.56 eV (77%) too low, the 5 splittings on the surface 0.29 eV (31%) too low and the 3 recombinations 0.28 eV (22%) too high. In rev-vdW-DF2, 29 differences between them of over 0.2 eV (0.87 on average) were 58% off, and 86% had the right sign. So rev-vdW-DF2 missed our pass mark (0.2 eV and 25%, with differences under 50% off and 85% right in sign). RPBE met it. Trends between faces are barely tested. No measured case had a halogen, a precursor or a large ligand, or was on Mo or a silicide.", "Against 9 binding energies of H, O and small molecules on Ru, Rh and Ir, derived from measurements, the mean absolute error was 0.33 eV (29% of the mean size) in rev-vdW-DF2, 0.49 (43%) in r²SCAN+rVV10, 0.33 (29%) in optB88-vdW and 0.29 (25%) in RPBE. In rev-vdW-DF2, all of them were too strong. RPBE's error is mostly that of NH₃ and two alkanes, which it binds too weakly or not at all. In rev-vdW-DF2, 7 differences between them of over 0.2 eV (0.61 on average) were 25% off, and 100% had the right sign. So rev-vdW-DF2 missed our pass mark (0.2 eV and 25%, with differences under 50% off and 85% right in sign). Trends between faces are barely tested. No measured case had a halogen, a precursor or a large ligand, or was on Mo or a compound."], "this_network": {"fragments": 79, "steps": {"with a saddle": 139, "with no saddle on their lowest proposed path": 1, "with an estimated top": 1}, "layers": 11}, "how_steps_are_given": "Each functional's list is the reaction energy and the barrier (electronic, in eV), and log10 of the rate constant per second at 200, 300 and 400 °C. All are for the bare face, and count from reactants that lie apart, so crowding changes them. A rate is the constant times each reactant's coverage, and a landing's is for one site at its dose's pressure. The bonds and the prefactor are rev-vdW-DF2's, and the prefactor goes with the electronic barrier at 300 °C. The lists of fastest steps rank only scissions, chosen transfers and desorption, and not additions or most other reverse steps, which may be faster.", "cycle": {"simulation": "rev-vdW-DF2's at 300 °C", "outcome": "self-limited growth", "its last cycle's balance for each Ru atom, to two figures, without traces but with side reactions, which an endless supply of gas can make huge": "Ru(EtCp)2(g) + 3.1 H2(g) + 20 O2(g) → Ru(s) + 14 CO2(g) + 12 H2O(g)", "route": "One closed route along that cycle's net flows, for one unit of Ru. Others run beside it, so its net reaction needn't be the balance. On balance this route takes up no H2.", "net": {"reaction": "Ru(EtCp)2(g) + 37/2 O2(g) → Ru(s) + 14 CO2(g) + 9 H2O(g)", "electronic energy, and free energy at 200, 300 and 400 °C with each gas at 1 bar, in eV": {"rev-vdW-DF2": [-76.09, -77.74, -78.18, -78.62], "r²SCAN+rVV10": [-75.22, -76.87, -77.3, -77.75], "optB88-vdW": [-76.15, -77.8, -78.24, -78.68], "RPBE": [-75.08, -76.73, -77.16, -77.61]}, "agreement": "The functionals agree on the sign at 300 °C, where they differ by up to 1.08 eV, or 1% of its mean size.", "by_other_methods": {"about": "Enthalpy at 298 K, partly from measurement. The gases and the solid's free atoms are in each method, in Gaussians, with rev-vdW-DF2's vibrations. The atoms condense by their elements' measured enthalpies of sublimation (CRC Handbook, 2000), and a compound forms from its elements in rev-vdW-DF2. It has no spin–orbit coupling, whose lowering of a heavy atom would put deposition further downhill. No rate or simulation uses it. Against the tabulated enthalpies of 12 reductions of gaseous halides and oxides by H₂, the mean absolute error was 0.46 eV (20% of the mean size) in ωB97M-V, 0.55 (23%) in ωB97M(2) and 0.35 (15%) in CCSD(T). So ωB97M-V missed our pass mark (0.5 eV and 15%). On the 26 reactions by which the slabs' methods were checked, the mean absolute error was 0.72 eV (21% of the mean size) in ωB97M-V, 0.85 (25%) in ωB97M(2) and 0.32 (9.4%) in CCSD(T). On the 3 that burn ligands, the mean absolute error was 1.68 eV (2.7% of the mean size) in ωB97M-V, 1.68 (2.7%) in ωB97M(2) and 0.32 (2.1%) in CCSD(T) (on the 1 that gave a value). No scored case had Rh or Ir.", "enthalpy_at_25_°C_eV": {"CCSD(T)": -80.3, "ωB97M-V": -79.12, "ωB97M(2)": -78.83}}}, "doses": [{"dose": "Ru(EtCp)2", "sum": "Ru(EtCp)2(g) → Ru(s) + 2 CCHCHCC* + 7 H2(g) + 2 C2*", "steps": [{"step": "Ru(EtCp)2(g) → Ru(EtCp)2*", "rev-vdW-DF2": [-3.07, 0.0, 3.7, 3.6, 3.6], "r²SCAN+rVV10": [-3.64, 0.0, 3.7, 3.6, 3.6], "optB88-vdW": [-2.86, 0.0, 3.7, 3.6, 3.6], "RPBE": [0.29, 0.29, -2.3, -2.0, -1.7]}, {"step": "Ru(EtCp)2* → Ru(EtCp)* + (EtCp)*", "rev-vdW-DF2": [-2.4, 0.05, 11.9, 12.0, 12.1], "r²SCAN+rVV10": [-2.47, 0.08, 11.6, 11.8, 11.9], "optB88-vdW": [-2.44, 0.0, 12.5, 12.5, 12.5], "RPBE": [-2.67, 0.0, 12.5, 12.5, 12.5], "bonds_at_the_saddle": "Ru–C 2.56 Å", "log10_prefactor": 12.5}, {"step": "Ru(EtCp)* → Ru(cyclo[C(CH2CH3)CCHCHCH])* + H*", "rev-vdW-DF2": [0.14, 1.07, 3.3, 5.1, 6.4], "r²SCAN+rVV10": [0.1, 1.12, 2.7, 4.6, 6.0], "optB88-vdW": [0.19, 1.11, 2.8, 4.7, 6.0], "RPBE": [0.36, 0.91, 4.9, 6.5, 7.5], "bonds_at_the_saddle": "C–H 1.54 Å", "log10_prefactor": 14.5}, {"step": "Ru(cyclo[C(CH2CH3)CCHCHCH])* → Ru* + cyclo[C(CH2CH3)CCHCHCH]*", "note": "Its lowest proposed path only rose, with no saddle, so the barrier is a lower bound for that path.", "rev-vdW-DF2": [0.02, 0.75, 5.2, 6.6, 7.6], "r²SCAN+rVV10": [-0.03, 0.88, 3.9, 5.5, 6.6], "optB88-vdW": [0.11, 0.69, 5.8, 7.1, 8.0], "RPBE": [0.3, 0.53, 7.5, 8.5, 9.2], "log10_prefactor": 13.2}, {"step": "(EtCp)* → cyclo[C(CH2CH3)CCHCHCH]* + H*", "rev-vdW-DF2": [-0.24, 0.51, 9.3, 10.0, 10.4], "r²SCAN+rVV10": [-0.42, 0.42, 10.2, 10.7, 11.1], "optB88-vdW": [-0.11, 0.64, 7.9, 8.8, 9.5], "RPBE": [0.28, 0.92, 4.9, 6.3, 7.4], "bonds_at_the_saddle": "C–H 1.52 Å", "log10_prefactor": 14.4}, {"step": "cyclo[C(CH2CH3)CCHCHCH]* → cyclo[C(CHCH3)CCHCHCH]* + H*", "times": "2", "rev-vdW-DF2": [-0.33, 0.44, 9.3, 9.9, 10.4], "r²SCAN+rVV10": [-0.35, 0.49, 8.8, 9.5, 10.0], "optB88-vdW": [-0.29, 0.51, 8.5, 9.2, 9.8], "RPBE": [-0.22, 0.52, 8.4, 9.2, 9.8], "bonds_at_the_saddle": "C–H 1.55 Å", "log10_prefactor": 13.8}, {"step": "cyclo[C(CHCH3)CCHCHCH]* → cyclo[C(CHCH2)CCHCHCH]* + H*", "times": "2", "rev-vdW-DF2": [-0.62, 0.35, 9.3, 9.9, 10.3], "r²SCAN+rVV10": [-0.75, 0.33, 9.5, 10.1, 10.4], "optB88-vdW": [-0.54, 0.41, 8.7, 9.4, 9.9], "RPBE": [-0.53, 0.4, 8.8, 9.5, 9.9], "bonds_at_the_saddle": "C–H 1.18 Å", "log10_prefactor": 13.0}, {"step": "cyclo[C(CHCH2)CCHCHCH]* → cyclo[C(CHCH2)CCCHCH]* + H*", "times": "2", "rev-vdW-DF2": [0.04, 0.75, 6.5, 7.7, 8.6], "r²SCAN+rVV10": [0.08, 0.85, 5.5, 6.9, 7.8], "optB88-vdW": [-0.01, 0.73, 6.7, 7.9, 8.7], "RPBE": [-0.18, 0.58, 8.4, 9.2, 9.9], "bonds_at_the_saddle": "C–H 1.58 Å", "log10_prefactor": 14.3}, {"step": "cyclo[C(CHCH2)CCCHCH]* → cyclo[C(CHCH)CCCHCH]* + H*", "times": "2", "rev-vdW-DF2": [-0.21, 0.55, 8.3, 9.0, 9.6], "r²SCAN+rVV10": [-0.33, 0.56, 8.2, 9.0, 9.5], "optB88-vdW": [-0.04, 0.69, 6.8, 7.8, 8.5], "RPBE": [0.18, 1.0, 3.5, 5.1, 6.2], "bonds_at_the_saddle": "C–H 1.61 Å", "log10_prefactor": 13.9}, {"step": "cyclo[C(CHCH)CCCHCH]* → cyclo[C(CHC)CCCHCH]* + H*", "times": "2", "rev-vdW-DF2": [-0.24, 0.52, 8.7, 9.5, 10.1], "r²SCAN+rVV10": [-0.21, 0.54, 8.5, 9.4, 10.0], "optB88-vdW": [-0.22, 0.57, 8.2, 9.1, 9.7], "RPBE": [-0.32, 0.53, 8.6, 9.4, 10.0], "bonds_at_the_saddle": "C–H 1.69 Å", "log10_prefactor": 14.1}, {"step": "cyclo[C(CHC)CCCHCH]* → cyclo[CCCCHCH]* + CHC*", "times": "2", "rev-vdW-DF2": [0.1, 1.14, 1.8, 3.8, 5.2], "r²SCAN+rVV10": [0.02, 1.21, 1.1, 3.2, 4.7], "optB88-vdW": [0.14, 1.17, 1.5, 3.6, 5.0], "RPBE": [0.03, 1.13, 1.9, 3.9, 5.3], "bonds_at_the_saddle": "C–C 2.04 Å", "log10_prefactor": 13.8}, {"step": "cyclo[CCCCHCH]* → CCHCHCC*", "times": "2", "rev-vdW-DF2": [-1.17, 0.18, 11.5, 11.8, 12.0], "r²SCAN+rVV10": [-1.26, 0.2, 11.3, 11.7, 11.9], "optB88-vdW": [-1.15, 0.18, 11.6, 11.9, 12.1], "RPBE": [-1.08, 0.19, 11.5, 11.8, 12.0], "bonds_at_the_saddle": "C–C 1.91 Å", "log10_prefactor": 13.4}, {"step": "CHC* → C2* + H*", "times": "2", "rev-vdW-DF2": [-0.01, 0.74, 6.6, 7.8, 8.7], "r²SCAN+rVV10": [-0.11, 0.7, 7.0, 8.1, 8.9], "optB88-vdW": [0.04, 0.81, 5.8, 7.1, 8.1], "RPBE": [0.05, 0.81, 5.8, 7.1, 8.1], "bonds_at_the_saddle": "C–H 1.53 Å", "log10_prefactor": 14.3}, {"step": "2 H* → H2*, with no saddle by assumption", "times": "7", "note": "Many starts of H2* fell apart as they relaxed on the learned potential PET-MAD, so the simulation lets it split and rejoin with no saddle, beside any path that has one. DFT didn't test that.", "reaction_energy_eV": {"rev-vdW-DF2": 0.68, "r²SCAN+rVV10": 0.75, "optB88-vdW": 0.67, "RPBE": 0.64}}, {"step": "H2* → H2(g)", "times": "7", "rev-vdW-DF2": [0.61, 0.61, 7.9, 9.0, 9.7], "r²SCAN+rVV10": [0.76, 0.76, 6.3, 7.6, 8.5], "optB88-vdW": [0.55, 0.55, 8.5, 9.5, 10.1], "RPBE": [0.41, 0.41, 10.0, 10.7, 11.1], "log10_prefactor": 14.3}, {"step": "Ru* → Ru(s)", "reaction_energy_eV": {"rev-vdW-DF2": -0.42, "r²SCAN+rVV10": -0.42, "optB88-vdW": -0.39, "RPBE": -0.36}}]}, {"dose": "O2", "sum": "2 CCHCHCC* + 37/2 O2(g) + 2 C2* → 14 CO2(g) + 2 H2O(g) + 7 O*", "steps": [{"step": "CCHCHCC* → CHCHC* + C2*", "times": "2", "rev-vdW-DF2": [-0.22, 0.94, 3.6, 5.3, 6.6], "r²SCAN+rVV10": [-0.36, 0.95, 3.5, 5.2, 6.5], "optB88-vdW": [-0.21, 0.94, 3.6, 5.3, 6.5], "RPBE": [-0.25, 0.97, 3.4, 5.1, 6.4], "bonds_at_the_saddle": "C–C 2.01 Å", "log10_prefactor": 13.6}, {"step": "CHCHC* → CHC* + CH*", "times": "2", "rev-vdW-DF2": [-0.38, 1.29, 0.1, 2.4, 4.0], "r²SCAN+rVV10": [-0.46, 1.35, -0.6, 1.8, 3.5], "optB88-vdW": [-0.26, 1.34, -0.5, 1.9, 3.6], "RPBE": [-0.27, 1.31, -0.1, 2.2, 3.8], "bonds_at_the_saddle": "C–C 1.75 Å", "log10_prefactor": 13.7}, {"step": "O2(g) → O2*", "times": "37/2", "rev-vdW-DF2": [-2.83, 0.0, 5.2, 5.1, 5.1], "r²SCAN+rVV10": [-2.8, 0.0, 5.2, 5.1, 5.1], "optB88-vdW": [-2.86, 0.0, 5.2, 5.1, 5.1], "RPBE": [-2.23, 0.0, 5.2, 5.1, 5.1]}, {"step": "CHC* → C2* + H*", "times": "2", "values": "as above"}, {"step": "O2* → 2 O*, with no saddle by assumption", "times": "37/2", "note": "Many starts of O2* fell apart as they relaxed on the learned potential PET-MAD, so the simulation lets it split and rejoin with no saddle, beside any path that has one. DFT didn't test that.", "reaction_energy_eV": {"rev-vdW-DF2": -3.57, "r²SCAN+rVV10": -3.83, "optB88-vdW": -3.57, "RPBE": -3.41}}, {"step": "C2* + O* → CCO*", "times": "6", "rev-vdW-DF2": [0.94, 2.08, -9.1, -5.3, -2.5], "r²SCAN+rVV10": [1.05, 2.27, -11.1, -6.9, -3.9], "optB88-vdW": [0.93, 2.06, -9.0, -5.1, -2.4], "RPBE": [0.85, 2.01, -8.4, -4.7, -2.0], "bonds_at_the_saddle": "C–O 1.93 Å", "log10_prefactor": 13.0}, {"step": "CCO* → CO* + C*", "times": "6", "rev-vdW-DF2": [-0.47, 0.57, 8.2, 9.2, 9.9], "r²SCAN+rVV10": [-0.55, 0.64, 7.4, 8.6, 9.4], "optB88-vdW": [-0.4, 0.54, 8.5, 9.5, 10.2], "RPBE": [-0.33, 0.44, 9.6, 10.4, 10.9], "bonds_at_the_saddle": "C–C 1.89 Å", "log10_prefactor": 14.2}, {"step": "CH* + O* → HCO*", "times": "2", "rev-vdW-DF2": [1.02, 1.49, -3.0, -0.2, 1.7], "r²SCAN+rVV10": [1.07, 1.6, -4.2, -1.2, 0.9], "optB88-vdW": [1.03, 1.48, -2.9, -0.1, 1.8], "RPBE": [1.12, 1.6, -4.1, -1.1, 0.9], "bonds_at_the_saddle": "C–O 1.82 Å", "log10_prefactor": 12.9}, {"step": "HCO* → CO* + H*", "times": "2", "rev-vdW-DF2": [-0.7, 0.07, 13.0, 13.1, 13.1], "r²SCAN+rVV10": [-0.74, 0.06, 13.0, 13.1, 13.1], "optB88-vdW": [-0.72, 0.08, 13.0, 13.1, 13.1], "RPBE": [-0.75, 0.05, 13.0, 13.1, 13.1], "bonds_at_the_saddle": "C–H 1.48 Å", "log10_prefactor": 13.6}, {"step": "C* + O* → CO*", "times": "6", "rev-vdW-DF2": [0.33, 1.22, -0.2, 2.0, 3.6], "r²SCAN+rVV10": [0.4, 1.34, -1.5, 1.0, 2.7], "optB88-vdW": [0.28, 1.19, 0.2, 2.4, 3.9], "RPBE": [0.35, 1.28, -0.9, 1.5, 3.2], "bonds_at_the_saddle": "C–O 1.93 Å", "log10_prefactor": 12.8}, {"step": "CO* + O* → CO2*", "times": "14", "rev-vdW-DF2": [0.99, 1.53, -3.2, -0.3, 1.6], "r²SCAN+rVV10": [1.0, 1.62, -4.2, -1.2, 0.9], "optB88-vdW": [0.97, 1.52, -3.1, -0.3, 1.7], "RPBE": [0.99, 1.55, -3.4, -0.5, 1.5], "bonds_at_the_saddle": "O–C 1.83 Å", "log10_prefactor": 13.1}, {"step": "CO2* → CO2(g)", "times": "14", "rev-vdW-DF2": [1.19, 1.19, 3.8, 6.0, 7.5], "r²SCAN+rVV10": [1.48, 1.48, 0.7, 3.4, 5.3], "optB88-vdW": [1.13, 1.13, 4.4, 6.5, 7.9], "RPBE": [0.19, 0.19, 13.0, 13.1, 13.1], "log10_prefactor": 16.4}, {"step": "H* + O* → OH*", "times": "2", "rev-vdW-DF2": [0.39, 1.27, 0.4, 2.7, 4.3], "r²SCAN+rVV10": [0.43, 1.38, -0.8, 1.6, 3.4], "optB88-vdW": [0.38, 1.32, -0.2, 2.2, 3.9], "RPBE": [0.34, 1.34, -0.4, 2.0, 3.7], "bonds_at_the_saddle": "O–H 1.42 Å", "log10_prefactor": 13.8}, {"step": "OH* + H* → H2O*", "times": "2", "rev-vdW-DF2": [0.83, 1.33, -0.3, 2.0, 3.7], "r²SCAN+rVV10": [0.91, 1.45, -1.6, 1.0, 2.8], "optB88-vdW": [0.84, 1.39, -0.9, 1.5, 3.3], "RPBE": [0.77, 1.46, -1.8, 0.8, 2.7], "bonds_at_the_saddle": "O–H 1.33 Å", "log10_prefactor": 13.7}, {"step": "H2O* → H2O(g)", "times": "2", "rev-vdW-DF2": [0.84, 0.84, 6.6, 8.0, 9.0], "r²SCAN+rVV10": [1.0, 1.0, 4.9, 6.6, 7.8], "optB88-vdW": [0.83, 0.83, 6.7, 8.1, 9.0], "RPBE": [0.41, 0.41, 11.2, 11.8, 12.2], "log10_prefactor": 15.4}]}, {"dose": "H2", "sum": "7 H2(g) + 7 O* → 7 H2O(g)", "steps": [{"step": "H2(g) → H2*", "times": "7", "rev-vdW-DF2": [-0.61, 0.0, 5.8, 5.7, 5.7], "r²SCAN+rVV10": [-0.76, 0.0, 5.8, 5.7, 5.7], "optB88-vdW": [-0.55, 0.0, 5.8, 5.7, 5.7], "RPBE": [-0.41, 0.0, 5.8, 5.7, 5.7]}, {"step": "H2* → 2 H*, with no saddle by assumption", "times": "7", "note": "Many starts of H2* fell apart as they relaxed on the learned potential PET-MAD, so the simulation lets it split and rejoin with no saddle, beside any path that has one. DFT didn't test that.", "reaction_energy_eV": {"rev-vdW-DF2": -0.68, "r²SCAN+rVV10": -0.75, "optB88-vdW": -0.67, "RPBE": -0.64}}, {"step": "H* + O* → OH*", "times": "7", "values": "as above"}, {"step": "OH* + H* → H2O*", "times": "7", "values": "as above"}, {"step": "H2O* → H2O(g)", "times": "7", "values": "as above"}]}]}, "competing_reactions": {"fastest_steps_of_each_reactant_and_ligand": {"Ru(EtCp)2*": [{"step": "Ru(EtCp)2* → Ru(EtCp)* + (EtCp)*", "values": "as above"}, {"step": "Ru(EtCp)2* → Ru(cyclo[C(CH2CH3)CCHCHCH])(EtCp)* + H*", "rev-vdW-DF2": [-2.31, 0.56, 6.9, 7.9, 8.6], "r²SCAN+rVV10": [-2.35, 0.62, 6.3, 7.4, 8.2], "optB88-vdW": [-2.32, 0.45, 8.1, 8.9, 9.4], "RPBE": [-2.36, 0.01, 12.7, 12.7, 12.7], "bonds_at_the_saddle": "C–H 1.42 Å", "log10_prefactor": 12.8}, {"step": "Ru(EtCp)2* + H* → Ru(EtCp)* + EtCpH*", "note": "Its top is the highest of several saddles.", "rev-vdW-DF2": [-2.0, 1.12, -0.7, 1.5, 3.1], "r²SCAN+rVV10": [-2.05, 1.33, -3.0, -0.4, 1.5], "optB88-vdW": [-2.13, 1.05, 0.1, 2.1, 3.6], "RPBE": [-2.37, 0.99, 0.7, 2.7, 4.1], "bonds_at_the_saddle": "Ru–C 2.19 Å, C–H 1.40 Å", "log10_prefactor": 11.4}, {"step": "Ru(EtCp)2* → Ru(EtCp)2(g)", "rev-vdW-DF2": [3.07, 3.07, -16.8, -10.9, -6.7], "r²SCAN+rVV10": [3.64, 3.64, -22.9, -15.9, -11.0], "optB88-vdW": [2.86, 2.86, -14.6, -9.0, -5.1], "RPBE": [-0.29, 0.0, 13.0, 13.1, 13.1], "log10_prefactor": 16.1}], "O2*": [{"step": "O2* → 2 O*", "rev-vdW-DF2": [-3.57, 0.0, 13.0, 13.0, 13.0], "r²SCAN+rVV10": [-3.83, 0.02, 12.8, 12.9, 12.9], "optB88-vdW": [-3.57, 0.0, 13.0, 13.1, 13.1], "RPBE": [-3.41, 0.0, 13.0, 13.1, 13.1], "bonds_at_the_saddle": "O–O 1.51 Å", "log10_prefactor": 13.1}, {"step": "O2* → O2(g)", "rev-vdW-DF2": [2.83, 2.83, -13.4, -8.3, -4.7], "r²SCAN+rVV10": [2.8, 2.8, -13.1, -8.0, -4.4], "optB88-vdW": [2.86, 2.86, -13.8, -8.6, -4.9], "RPBE": [2.23, 2.23, -7.0, -3.0, -0.2], "log10_prefactor": 16.6}], "H2*": [{"step": "H2* → 2 H*, with no saddle by assumption", "values": "as above"}, {"step": "H2* → 2 H*", "rev-vdW-DF2": [-0.68, 0.11, 12.3, 12.5, 12.6], "r²SCAN+rVV10": [-0.75, 0.07, 12.7, 12.8, 12.8], "optB88-vdW": [-0.67, 0.12, 12.1, 12.3, 12.4], "RPBE": [-0.64, 0.13, 12.1, 12.2, 12.4], "bonds_at_the_saddle": "H–H 1.23 Å", "log10_prefactor": 13.4}, {"step": "H2* → H2(g)", "values": "as above"}], "(EtCp)*": [{"step": "(EtCp)* → cyclo[C(CH2CH3)CCHCHCH]* + H*", "values": "as above"}, {"step": "(EtCp)* + O* → cyclo[C(CH2CH3)CCHCHCH]* + OH*", "rev-vdW-DF2": [0.16, 1.52, -1.6, 0.9, 2.7], "r²SCAN+rVV10": [0.02, 1.61, -2.6, 0.1, 2.1], "optB88-vdW": [0.27, 1.56, -2.0, 0.6, 2.5], "RPBE": [0.62, 1.69, -3.4, -0.6, 1.5], "bonds_at_the_saddle": "C–H 1.53 Å, H–O 1.17 Å", "log10_prefactor": 14.3}]}, "the_precursor_alone": {"about": "One dose and purge of the precursor on the clean face at 400 °C, in rev-vdW-DF2's simulation.", "gases_given_off_less_taken_up_per_nm2": {"H2(g)": 9.8, "Ru(EtCp)2(g)": -1.4}, "left_on_each_nm2": {"C2*": 3.8, "CCHCHCC*": 2.2, "CHCHC*": 0.061}, "one_of_its_routes": "Ru(EtCp)2(g) → Ru(s) + 2 CCHCHCC* + 7 H2(g) + 2 C2*", "steps": [{"step": "Ru(EtCp)2(g) → Ru(EtCp)2*", "values": "as above"}, {"step": "Ru(EtCp)2* → Ru(EtCp)* + (EtCp)*", "values": "as above"}, {"step": "Ru(EtCp)* → Ru(cyclo[C(CH2CH3)CCHCHCH])* + H*", "values": "as above"}, {"step": "Ru(cyclo[C(CH2CH3)CCHCHCH])* → Ru* + cyclo[C(CH2CH3)CCHCHCH]*", "values": "as above"}, {"step": "(EtCp)* → cyclo[C(CH2CH3)CCHCHCH]* + H*", "values": "as above"}, {"step": "cyclo[C(CH2CH3)CCHCHCH]* → cyclo[C(CHCH3)CCHCHCH]* + H*", "times": "2", "values": "as above"}, {"step": "cyclo[C(CHCH3)CCHCHCH]* → cyclo[C(CHCH2)CCHCHCH]* + H*", "times": "2", "values": "as above"}, {"step": "cyclo[C(CHCH2)CCHCHCH]* → cyclo[C(CHCH2)CCCHCH]* + H*", "times": "2", "values": "as above"}, {"step": "cyclo[C(CHCH2)CCCHCH]* → cyclo[C(CHCH)CCCHCH]* + H*", "times": "2", "values": "as above"}, {"step": "cyclo[C(CHCH)CCCHCH]* → cyclo[C(CHC)CCCHCH]* + H*", "times": "2", "values": "as above"}, {"step": "cyclo[C(CHC)CCCHCH]* → cyclo[CCCCHCH]* + CHC*", "times": "2", "values": "as above"}, {"step": "cyclo[CCCCHCH]* → CCHCHCC*", "times": "2", "values": "as above"}, {"step": "CHC* → C2* + H*", "times": "2", "values": "as above"}, {"step": "2 H* → H2*, with no saddle by assumption", "times": "7", "values": "as above"}, {"step": "H2* → H2(g)", "times": "7", "values": "as above"}, {"step": "Ru* → Ru(s)", "values": "as above"}]}, "by_thermodynamics": {"about": "Each reactant's most favourable overall reaction by itself or with the film, whatever its rate, among the calculated solids and this network's gases, by rev-vdW-DF2's free energy at 300 °C.", "Ru(EtCp)2": {"reaction": "Ru(EtCp)2(g) → Ru(s) + 19/2 C(s) + 9/2 CH4(g)", "electronic energy, and free energy at 200, 300 and 400 °C with each gas at 1 bar, in eV": {"rev-vdW-DF2": [-4.77, -7.06, -7.48, -7.89], "r²SCAN+rVV10": [-4.83, -7.13, -7.55, -7.95], "optB88-vdW": [-4.96, -7.26, -7.68, -8.08], "RPBE": [-3.83, -6.12, -6.54, -6.95]}, "agreement": "The functionals agree on the sign at 300 °C, where they differ by up to 1.14 eV, or 16% of its mean size."}, "O2": {"reaction": "Ru(s) + O2(g) → RuO2(s)", "electronic energy, and free energy at 200, 300 and 400 °C with each gas at 1 bar, in eV": {"rev-vdW-DF2": [-3.52, -2.56, -2.37, -2.18], "r²SCAN+rVV10": [-3.73, -2.77, -2.58, -2.4], "optB88-vdW": [-3.79, -2.83, -2.64, -2.45], "RPBE": [-2.5, -1.54, -1.35, -1.16]}, "agreement": "The functionals agree on the sign at 300 °C, where they differ by up to 1.29 eV, or 58% of its mean size."}, "H2": "none"}, "decomposition_in_the_gas": {"method": "Single points in Gaussian bases in our DFT code, on PBE0-D3(BJ) structures, for the single steps that a search with the learned potential OrbMol-v2 found likeliest. Saddles have transition-state theory's rates, and bonds that break without one a ceiling, from rejoining at every collision. The rates are for 10 Pa of the vapour in 100 Pa of N2, and are forward ones alone, so less is lost where the products rejoin. Surfaces, chains and routes of several steps aren't counted, and can be far faster. Against 5 measured rates of silanes' and aluminium alkyls' eliminations at high pressure, the rates were off by a mean factor of 18.1 in ωB97M-V, 19.8 in PBE0-D3(BJ) and 86.0 in r²SCAN-D4. As free-energy barriers, in ωB97M-V, 8 differences between them of over 0.2 eV (0.68 on average) were 29% off, and 100% had the right sign. So ωB97M-V missed our pass mark (tenfold, with differences under 50% off and 85% right in sign). No transition metal's rate was checked, nor the slowing at low pressure. These rates aren't in the simulation.", "Ru(EtCp)2": {"fastest_at_400_°C": "Ru(EtCp)2 → Ru(cyclo[C(CH2)CHCHCHCH])(EtCp) + CH3", "log10 of a ceiling on the calculated channels' forward rate per second at 200, 300 and 400 °C": {"ωB97M-V": [-18.3, -11.7, -7.0], "PBE0-D3(BJ)": [-16.8, -10.4, -5.9], "r²SCAN-D4": [-13.3, -7.5, -3.5], "ωB97M(2)": [-18.6, -11.9, -7.2], "CCSD(T)": [-17.8, -11.2, -6.6]}}, "O2": {"fastest_at_400_°C": "O2 → 2 O", "log10 of a ceiling on the calculated channels' forward rate per second at 200, 300 and 400 °C": {"ωB97M-V": [-48.3, -38.7, -32.0], "PBE0-D3(BJ)": [-49.1, -39.4, -32.5], "r²SCAN-D4": [-51.4, -41.2, -34.1], "ωB97M(2)": [-47.9, -38.4, -31.7], "CCSD(T)": [-45.8, -36.6, -30.2]}}, "H2": {"fastest_at_400_°C": "H2 → 2 H", "log10 of a ceiling on the calculated channels' forward rate per second at 200, 300 and 400 °C": {"ωB97M-V": [-39.8, -31.6, -25.8], "PBE0-D3(BJ)": [-38.0, -30.1, -24.5], "r²SCAN-D4": [-39.4, -31.3, -25.6], "ωB97M(2)": [-39.8, -31.6, -25.8], "CCSD(T)": [-40.2, -31.9, -26.1]}}}}, "simulated_growth": {"about": "Simulated every 25 °C. Growth is the metal's atoms a nm² in the last cycle, and counts from 0.15. It's unlimited, as in chemical vapour deposition, if it's over 30 or if a dose of the precursor by itself still deposits over a quarter as much after 200 to 1,900 s of it, on the shared steps, which lack any traps or routes that this cycle's add. That deposit may then still be changing, by tenfold or more. What one reactant deposits otherwise is named at about that share, and etching is a net loss of the metal. Such rates assume an endless supply of gas. Self-limited growth needn't be saturated, since the cycle may clear the residues that stop a reactant by itself. A window is where growth is self-limited, the metal's share of the deposit is within 9 at.% of the film's, the precursor doesn't go on depositing with its residues, and no foreign solid is named. One is named only if it's favoured at the end of every dose (in unlimited growth, of the precursor's), among the elements and the incomplete set of compounds, nearly all binary, that were calculated. The face also has to hold over one atom a nm² of each of its foreign elements, even if only in whole ligands, so a solid may be favoured within a window too. Of several, the one that gains most for each of its atoms is named, though another may be more stable. Where the cycles swing, and no solid passes that test in all of them, one that passes it in over half of them is named. All four functionals put every checked deposition from a halide, a carbonyl or RuO4 too far uphill, by about half of its enthalpy's mean size, so a lack of growth, or etching, may be false even where they agree.", "doubt": "In the model all sites are alike, and each fragment and top has the best place that was found, so on this face every site can act as the step's edge, and the terraces have no paths of their own. As the precursor lands, a ligand already lets go of much of its hold on the metal, so its binding includes that, and its first barriers aren't those of the whole molecule. Whether a search finds such a form is partly chance, and can make similar precursors' binding differ by over 2 eV. The precursor's carbon has no sink in the model's main runs, so any that stays shuts the face, and limits the growth by assumption. A lack of deposition by the precursor alone, or a window's upper end, is therefore no sign that it's stable. In the other limit, if its carbon can also become graphite with no barrier, which may be too easy, the precursor alone first goes on depositing at 300 °C in rev-vdW-DF2. Only bare C atoms and chains become graphite, so any other fragments can jam the face, and delay that by over 100 K. RuO2 or RuO3 leaves as fast as its vapour pressure in the model allows at 550 to 650 °C in rev-vdW-DF2; 600 to 650 °C in r²SCAN+rVV10; 525 to 650 °C in optB88-vdW; 400 to 575 °C in RPBE. That rate is an upper bound, and the pressure can be several powers of ten off, so any etching, onset or end of growth there is unsure. Up to 400 °C the film is etched as RuO4 in only some functionals (200 to 400 °C in RPBE), so that may be their error.", "rev-vdW-DF2": {"outcomes": {"50 to 150 °C": "no growth of Ru", "175 to 475 °C": "self-limited growth", "500 to 650 °C": "etching"}, "°C": [100, 150, 200, 250, 300, 350, 400], "Ru in a cycle": [0, 0.1, 1.5, 1.5, 1.5, 1.4, 1.3], "Ru from the precursor alone, with no sink for its carbon": [0, 0, 0, 0, 0, 0, 0], "Ru from the precursor alone, if its residues can form solids, and its carbon graphite, with no barrier": [0, 0.015, 0, 0, 0.65, 3.2, 7.6], "C left in broken ligands by its first dose": [20, 21, 21, 21, 20, 20, 19], "at_150_°C_where_the_cycles_give_no_growth": {"left_on_each_nm2": {"CHCHC*": 5.2, "O*": 2.6, "H*": 1.7, "C2*": 0.11}}}, "r²SCAN+rVV10": {"outcomes": {"50 to 175 °C": "no growth of Ru", "200 to 500 °C": "self-limited growth", "525 to 650 °C": "etching"}, "°C": [100, 150, 200, 250, 300, 350, 400], "Ru in a cycle": [0, 0, 1.4, 1.5, 1.5, 1.5, 1.4], "Ru from the precursor alone, with no sink for its carbon": [0, 0, 0, 0, 0, 0, 0], "Ru from the precursor alone, if its residues can form solids, and its carbon graphite, with no barrier": [0, 0, 0.021, 0, 0, 0.41, 3.1], "where_the_layer_swings_from_cycle_to_cycle_so_that_the_last_ones'_mean_is_given": "200 °C", "C left in broken ligands by its first dose": [10, 20, 21, 21, 21, 20, 20], "at_175_°C_where_the_cycles_give_no_growth": {"left_on_each_nm2": {"CHCHC*": 5.5, "H*": 4.8, "O*": 2.5, "cyclo[C(CHC)CCCHCH]*": 0.059}, "most_limiting_step": "None was found within a few cycles, but making (EtCp)* + H* → EtCpH* ten times faster both ways helps later. Over the last 20 of 200 more cycles the mean growth is 1.6e-05 with that haste, and 9.9e-06 without. No other step was followed so long."}}, "optB88-vdW": {"outcomes": {"50 to 150 °C": "no growth of Ru", "175 to 475 °C": "self-limited growth", "500 to 650 °C": "etching"}, "°C": [100, 150, 200, 250, 300, 350, 400], "Ru in a cycle": [0, 0, 1.5, 1.5, 1.5, 1.4, 1.2], "Ru from the precursor alone, with no sink for its carbon": [0, 0, 0, 0, 0, 0, 0], "Ru from the precursor alone, if its residues can form solids, and its carbon graphite, with no barrier": [0, 0, 0, 0, 1.7, 3.0, 5.0], "C left in broken ligands by its first dose": [19, 21, 21, 21, 21, 20, 19], "at_150_°C_where_the_cycles_give_no_growth": {"left_on_each_nm2": {"CHCHC*": 4.8, "O*": 2.9, "H*": 0.48, "cyclo[C(CHC)CCCHCH]*": 0.4}, "most_limiting_step": "None was found within a few cycles, but making (EtCp)* + H* → EtCpH* ten times faster both ways helps later. Over the last 20 of 200 more cycles the mean growth is 0.00076 with that haste, and 0.0003 without. No other step was followed so long."}}, "RPBE": {"outcomes": {"50 °C": "no growth of Ru, with solid RuO2 favoured", "75 to 175 °C": "no growth of Ru", "200 to 650 °C": "etching"}, "°C": [100, 150, 200, 250, 300, 350, 400], "Ru in a cycle": [0.0066, 0.029, -0.24, -1.7, -190, -2900, -22000], "Ru from the precursor alone, with no sink for its carbon": [0.013, 0, 0, 0, 0, 0, 0], "Ru from the precursor alone, if its residues can form solids, and its carbon graphite, with no barrier": [0.013, 0.011, 0.019, 0.03, 0.045, 0.064, 0.088], "C left in broken ligands by its first dose": [0.27, 0.55, 0.74, 0.99, 1.3, 1.5, 1.7], "at_175_°C_where_the_cycles_give_no_growth": {"left_on_each_nm2": {"O*": 3.0, "RuO*": 0.25}, "most_limiting_step": "Ru(EtCp)2* → Ru(cyclo[C(CH2CH3)CCHCHCH])(EtCp)* + H*, in the dose and purge of Ru(EtCp)2. Its barrier on the bare face is 0.01 eV. Made ten times faster both ways, it raises the growth a few cycles later from -0.0018 to 0.026, the most of 42 tried that pile up no residue. Over the last 20 of 200 more cycles the mean growth is 0.026 with that haste, and -0.0018 without."}}, "rev-vdW-DF2, if every adsorbate crowds every other": {"50 to 225 °C": "no growth of Ru, with solid RuO2 favoured", "250 to 275 °C": "no growth of Ru, with solid C favoured", "300 to 475 °C": "self-limited growth", "500 to 650 °C": "etching"}}, "one_simulated_cycle": {"about": "Cycle 3 of rev-vdW-DF2's simulation at 300 °C, on each nm². Only the largest amounts are given.", "doses": [{"dose": "Ru(EtCp)2", "gases_given_off_less_taken_up": {"H2(g)": 10, "Ru(EtCp)2(g)": -1.5}, "left_after_its_purge": {"C2*": 2.7, "CCHCHCC*": 2.7, "O*": 0.71, "cyclo[C(CHC)CCCHCH]*": 0.22}}, {"dose": "O2", "gases_given_off_less_taken_up": {"O2(g)": -29, "CO2(g)": 20, "H2O(g)": 3.0, "CO(g)": 0.046}, "left_after_its_purge": {"O*": 15}}, {"dose": "H2", "gases_given_off_less_taken_up": {"H2(g)": -15, "H2O(g)": 15}, "left_after_its_purge": {"O*": 0.71}}]}, "simulated_window_up_to_400_°C": {"rev-vdW-DF2": "175 to 400 °C", "r²SCAN+rVV10": "200 to 400 °C", "optB88-vdW": "175 to 400 °C", "RPBE": "none", "agreement": "The functionals disagree on whether there is one.", "rev-vdW-DF2, if every adsorbate crowds every other": "300 to 400 °C", "what the precursor's own deposition leaves of each window if its carbon can also become graphite with no barrier": {"rev-vdW-DF2": "175 to 275 °C", "r²SCAN+rVV10": "200 to 325 °C", "optB88-vdW": "175 to 275 °C"}, "caveat": "Within rev-vdW-DF2's window, a long dose of the precursor by itself favours solid C. It might go on decomposing on that solid, which the model can't show, so a real window may end far lower.", "solids_within_a_cycle": "At 300 °C rev-vdW-DF2 favours solid C after Ru(EtCp)2, by 0.49 eV an atom; and RuO2 after O2, by 0.68 eV an atom. The model keeps such atoms on top, for another dose to remove, so a real film may be less pure, or that solid."}}